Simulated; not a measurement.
{"formula": "BaBi2O6", "space_group": "P-31m", "property": "Seebeck coefficient against doping and temperature", "of": {"carriers": "electrons"}, "method": {"name": "Boltzmann equation at a constant relaxation time, on r²SCAN's bands with spin–orbit coupling", "program": "The DFT code and BoltzTraP2 26.3.1"}, "notes": ["BoltzTraP2 interpolated the bands from 72 k-points that symmetry leaves distinct, and misses further points near the edges by about 3 meV.", "Each mass is that of one parabolic band with as many electrons and the same conductivity or Seebeck coefficient.", "The values without an axis are for grains of all orientations side by side.", "While one sign of carrier conducts, the coefficient depends on how the relaxation time changes with energy, and not on its length. The second set of values has scattering in proportion to the density of states, which in doped crystals missed measurements by more, nearly always falling short, and sometimes had the wrong sign.", "The highest power factor is sought among the dopings of 10¹⁷ to 10²¹ per cm³ that give the coefficient the carriers' own sign, and leave the Fermi level within 0.5 eV of the gap.", "Doping only moves the Fermi level in the static crystal's bands, which is crude at 10²¹ per cm³. Phonon drag and polarons are left out, and whether the crystal can be so doped or so heated isn't calculated.", "The remaining notes are on the crystal's structure and ground state.", "The gap in r²SCAN is typically 20 to 30% too narrow, by our tests."], "caution": "Some of these results are doubtful; see the notes after them.", "structure": {"cell": {"a": 5.606, "c": 5.779}, "sites": [["Ba", "1a", 0, 0, 0], ["Bi", "2d", "1/3", "2/3", 0.5], ["O", "6k", 0.3805, 0, 0.295]], "relaxed_in": "r²SCAN", "starting_structure": "a calculated one, made by putting other elements into a structure from the Materials Project or the Crystallography Open Database and relaxing it with the learned potential PET-OMat"}, "values": {"net_doping_per_cm3": [1e+18, 1e+19, 1e+20, 1e+21], "seebeck_coefficient_microvolt_per_K": {"300 K": [-400, -210, -69, null], "600 K": [-493, -298, -126, null], "900 K": [-549, -353, -170, null]}, "seebeck_coefficient_with_scattering_by_density_of_states_microvolt_per_K": {"300 K": [-347, -163, -38, null], "600 K": [-437, -243, -78, null], "900 K": [-488, -292, -113, null]}, "seebeck_coefficient_by_axis_microvolt_per_K": {"a": {"300 K": [-401, -211, -69, null], "600 K": [-494, -299, -128, null], "900 K": [-552, -356, -174, null]}, "c": {"300 K": [-398, -208, -66, null], "600 K": [-489, -294, -120, null], "900 K": [-541, -344, -160, null]}}, "conductivity_over_relaxation_time_1e18_per_ohm_m_s": {"300 K": [0.056, 0.56, 5.0, null], "600 K": [0.052, 0.52, 4.8, null], "900 K": [0.048, 0.48, 4.5, null]}, "conductivity_over_relaxation_time_by_axis_1e18_per_ohm_m_s": {"a": {"300 K": [0.063, 0.62, 5.7, null], "600 K": [0.059, 0.58, 5.4, null], "900 K": [0.055, 0.54, 5.1, null]}, "c": {"300 K": [0.043, 0.42, 3.7, null], "600 K": [0.039, 0.39, 3.5, null], "900 K": [0.035, 0.35, 3.2, null]}}, "fermi_level_above_the_conduction_band_bottom_eV": {"300 K": [-0.05, 0.01, 0.15, null], "600 K": [-0.17, -0.04, 0.13, null], "900 K": [-0.3, -0.12, 0.1, null]}, "conductivity_mass_in_electron_masses": {"300 K": [0.5, 0.51, 0.56, null], "600 K": [0.54, 0.54, 0.59, null], "900 K": [0.59, 0.59, 0.63, null]}, "seebeck_mass_in_electron_masses": {"300 K": [0.48, 0.49, 0.51, null], "600 K": [0.5, 0.5, 0.52, null], "900 K": [0.51, 0.52, 0.53, null]}, "highest_power_factor_over_relaxation_time_1e10_W_per_m_K2_s": {"300 K": 2.8, "600 K": 7.6, "900 K": 13}, "doping_at_that_power_factor_per_cm3": {"300 K": 3e+19, "600 K": 8e+19, "900 K": 2e+20}, "seebeck_coefficient_at_that_power_factor_microvolt_per_K": {"300 K": -133, "600 K": -138, "900 K": -142}, "gap_of_these_bands_eV": 1.95}, "ground_state": {"method": "r²SCAN", "program": "dft", "energy_above_hull_meV_per_atom": 0, "magnetic_order": "none"}, "notes_on_the_results": {"notes": ["The bands have a gap of 1.95 eV, against a gap of 1.92 eV without spin–orbit coupling.", "Within 0.3 eV of their bottom, the conduction bands have minima at Γ (one valley).", "A null Seebeck coefficient at one doping is where the Fermi level would lie over 0.5 eV beyond the gap, which wasn't calculated.", "The remaining notes are on the crystal's structure and ground state.", "Learned potentials relaxed some other structures of this formula and put them higher, and DFT didn't calculate them, so one may still be lower."], "on_the_method": {"known_error": "In our only tests with gaps over 1 eV in r²SCAN, on three oxides and TiCoSb, whose gaps reach 2.2 eV, it fell short of all 14 measured coefficients, typically by a third."}}, "run_times": {"this_property": ["r²SCAN+SOC single point with band energies, 2 runs (9 atoms, 4×4×4 k-mesh): 10 s (bands at 44 k-points) and 13 s (bands at 61 k-points) on 16 vCPUs (AMD EPYC).", "r²SCAN+SOC single point with band energies (9 atoms, 4×4×4 k-mesh, bands at 3 k-points): 12 s on 4 vCPUs (AMD EPYC).", "BoltzTraP2, band interpolation and Boltzmann transport (9 atoms, 12 bands, 72 irreducible k-points): 9 s on 4 vCPUs (AMD EPYC).", "BoltzTraP2, band interpolation and search for valleys (9 atoms, 12 bands, 72 irreducible k-points): 3 s on 4 vCPUs (AMD EPYC).", "Together these used 7.7 vCPU-minutes."]}}